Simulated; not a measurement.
{"material": "amorphous Sb₁₆Te₄₉S₃₅", "family": "selector and phase-change alloys", "design": {"base": "Te", "second": "Sb", "second_percent": 16, "third": "S", "third_percent": 35, "fourth": null, "fourth_percent": 0}, "nominal_atomic_percent": {"S": 35.0, "Sb": 16.0, "Te": 49.0}, "method": "One cell of this glass, which learned potentials quenched from the melt and DFT then relaxed. One cell's values scatter about the glass's. The melts were cooled under a load, which was chosen to bring six trial glasses near their measured densities. So fast a quench leaves more disorder than a real glass has, and the composition may really crystallise or unmix. VASP then calculated the cells in r²SCAN+rVV10 at one k-point, without spin. A cell counts as relaxed if no force is over 0.15 eV/Å. A learned potential proposes how the ions follow a strain or a field, and directions in which it slides are pinned. That can leave one cell's modulus a fifth too high. The moduli are Voigt's averages, an upper bound. Neighbours are counted within 0.4 Å of the sum of their covalent radii but not across four-membered rings, and their means are over the atoms. The mean bond length averages each kind of bond's median. The formation energy is from the elements' crystals and molecules, whose runs had their own cutoff and k-meshes, with no correction. The electrons' responses are plain r²SCAN's. The spectrum is of independent electrons on a finer mesh, with the empty bands raised by HSE06's shift. Tauc's line is fitted where α is 100,000 to 400,000 per cm. The index is at 1550 nm, from that spectrum alone. The index leaves out the defects' absorption, below the Tauc gap or under 0.25 eV in r²SCAN. A nearly gapless cell's index can be a fifth from the others'.", "check_against_measurements": {"summary": "Against measurements on chalcogenide films and glasses, this method's mean error, and its root-mean-square error in a change, were: density 3% low and 4% (32 cases, and 1 with no value); Young's modulus 14% low and 20% (32 cases); index 7% high and 11% (18 cases); dielectric constant κ 4% high and 24% (8 cases, and 2 with no value); Tauc gap 22% low and 29% (27 cases). Over amorphous materials of all sorts, they were 1% high and 2% for 50 bond lengths, and 1% high and 13% for 53 coordination numbers. Between like materials the Tauc gap did no better than predicting no change. There were too few cases to judge dielectric constant κ. No formation energy or thermal conductivity was compared.", "properties": {"density": {"bar": "met", "least_change_taken_as_resolved": "10%"}, "Young's modulus": {"bar": "missed, with an error in a change of 20%, against a bar of 13% and 44% for predicting no change", "least_change_taken_as_resolved": "22%"}, "refractive index": {"bar": "missed, with an error in a change of 11%, against a bar of 3.5% and 22% for predicting no change", "least_change_taken_as_resolved": "13%"}, "mean bond length": {"bar": "missed, with an error in a change of 2.7% among films, against a bar of 2% and 22% for predicting no change", "least_change_taken_as_resolved": "4%"}, "mean coordination number": {"bar": "missed, with an error in a change of 13% (15% among films), against a bar of 10% and 69% for predicting no change", "least_change_taken_as_resolved": "17%"}}, "failed": {"Tauc gap, between like materials": "an error in a change of 29%, against a bar of 9% and 24% for predicting no change"}}, "atoms_in_the_cell": {"S": 35, "Sb": 16, "Te": 49}, "density_g_per_cm3": 5.011, "youngs_modulus_gpa": 22.792, "mean_coordination": 2.36, "mean_bond_length_angstrom": 2.632, "formation_energy_ev_per_atom": 0.0, "bulk_modulus_gpa": 18.786, "shear_modulus_gpa": 8.781, "failures": [], "structure_from_the_learned_potential": {"cubic_cell_side_angstrom": 14.504, "positions_angstrom": {"S": [[3.809, 2.621, 13.13], [1.979, 8.688, 13.171], [14.396, 13.908, 4.44], [3.807, 14.208, 8.723], [7.617, 2.626, 12.986], [3.017, 4.856, 10.585], [9.893, 13.87, 13.856], [2.327, 12.268, 13.655], [3.383, 10.148, 1.835], [1.999, 11.043, 4.77], [5.504, 5.733, 13.354], [1.35, 8.183, 9.276], [0.383, 4.972, 8.338], [4.497, 8.237, 10.877], [2.091, 5.366, 14.319], [3.865, 10.568, 7.957], [6.62, 14.221, 2.937], [4.252, 6.988, 1.733], [12.336, 2.817, 9.804], [6.915, 9.412, 0.942], [10.67, 14.357, 8.807], [7.773, 9.906, 9.675], [5.477, 9.317, 4.166], [4.87, 11.897, 11.196], [5.33, 12.606, 5.834], [5.693, 5.874, 5.03], [1.245, 1.883, 10.733], [9.093, 8.705, 3.888], [8.448, 7.103, 11.956], [13.309, 8.296, 0.072], [6.003, 12.415, 0.05], [14.404, 1.515, 7.367], [3.207, 13.582, 2.731], [9.578, 10.207, 13.039], [9.749, 7.088, 0.981]], "Sb": [[5.489, 12.356, 8.398], [4.155, 10.635, 14.037], [2.07, 3.272, 8.827], [1.993, 7.58, 1.038], [5.608, 3.816, 11.848], [2.942, 10.044, 10.224], [7.459, 9.339, 12.089], [1.561, 11.716, 2.426], [13.782, 0.809, 9.629], [10.524, 7.836, 13.149], [2.02, 13.383, 5.547], [3.906, 6.627, 9.127], [6.893, 7.844, 2.798], [4.29, 4.692, 0.734], [12.958, 3.623, 7.568], [4.998, 7.907, 6.084]], "Te": [[5.628, 3.997, 7.024], [11.092, 5.12, 4.276], [12.97, 4.422, 1.497], [8.758, 5.039, 0.154], [10.509, 10.575, 2.006], [6.831, 14.431, 5.302], [9.76, 2.062, 6.866], [4.724, 0.47, 13.87], [0.827, 1.946, 4.075], [9.191, 11.897, 9.468], [11.6, 12.264, 12.514], [12.913, 8.508, 2.432], [11.912, 10.514, 8.519], [8.537, 10.073, 5.779], [7.016, 1.53, 0.603], [2.709, 4.202, 3.912], [13.476, 10.655, 10.913], [14.418, 6.036, 3.205], [9.779, 3.084, 1.933], [8.685, 4.448, 5.656], [7.52, 13.701, 11.099], [2.245, 7.188, 5.55], [2.099, 0.975, 1.765], [7.291, 3.163, 3.404], [3.12, 13.563, 11.073], [9.699, 0.916, 10.698], [12.858, 12.667, 7.026], [0.14, 3.425, 13.968], [10.705, 5.523, 9.03], [12.289, 7.48, 10.238], [13.716, 14.031, 13.108], [13.547, 14.121, 1.39], [11.991, 11.411, 4.234], [10.89, 0.992, 4.575], [12.015, 7.329, 5.83], [6.941, 11.683, 2.139], [12.15, 2.21, 13.329], [11.222, 4.83, 12.614], [9.752, 7.625, 7.363], [13.777, 5.735, 11.825], [9.724, 12.828, 5.192], [0.916, 9.059, 7.072], [10.716, 13.45, 1.495], [0.344, 10.318, 13.848], [0.877, 12.613, 8.137], [8.258, 3.306, 9.643], [6.059, 1.687, 8.903], [6.739, 5.966, 9.013], [4.561, 2.31, 4.793]]}}, "structure_relaxed_by_dft": {"cubic_cell_side_angstrom": 14.564, "positions_angstrom": {"S": [[3.971, 2.633, 13.082], [1.925, 8.691, 13.276], [0.259, 14.183, 4.429], [3.883, 14.231, 8.791], [7.748, 2.559, 13.026], [3.111, 4.807, 10.67], [9.913, 13.981, 13.743], [2.474, 12.348, 13.628], [3.531, 10.255, 1.748], [2.16, 11.354, 4.698], [5.629, 5.684, 13.596], [1.313, 8.228, 9.282], [0.344, 5.033, 8.639], [4.465, 8.221, 10.915], [2.147, 5.438, 14.386], [3.9, 10.526, 7.949], [7.118, 14.225, 2.917], [4.275, 6.806, 2.015], [12.357, 2.783, 9.954], [6.777, 9.388, 1.003], [10.76, 14.355, 8.754], [7.643, 10.027, 9.695], [5.45, 9.374, 4.292], [4.922, 11.957, 11.151], [5.303, 12.695, 5.761], [5.705, 5.896, 5.07], [1.245, 1.873, 10.801], [9.019, 9.126, 3.949], [8.36, 7.092, 11.908], [13.141, 8.596, 0.229], [6.152, 12.429, 0.008], [14.382, 1.674, 7.428], [3.492, 13.924, 2.636], [9.577, 10.137, 12.982], [9.628, 7.132, 0.934]], "Sb": [[5.51, 12.322, 8.52], [4.222, 10.688, 13.963], [2.034, 3.278, 8.907], [2.112, 7.624, 1.084], [5.816, 3.869, 11.91], [2.916, 10.026, 10.175], [7.402, 9.369, 12.102], [1.898, 12.029, 2.349], [13.869, 0.787, 9.656], [10.399, 7.787, 13.111], [2.501, 13.656, 5.567], [3.93, 6.565, 9.184], [6.721, 7.836, 2.907], [4.275, 4.585, 0.757], [12.973, 3.76, 7.76], [5.135, 7.921, 6.257]], "Te": [[5.638, 3.966, 7.021], [10.761, 5.598, 4.008], [12.986, 4.448, 1.929], [8.819, 5.032, 0.166], [9.77, 10.759, 2.131], [6.641, 0.043, 5.291], [9.925, 2.075, 6.799], [4.851, 0.454, 13.781], [0.354, 1.683, 3.23], [9.272, 11.885, 9.428], [11.773, 12.444, 12.286], [13.003, 8.509, 2.663], [12.359, 10.62, 8.353], [8.62, 10.431, 6.002], [7.089, 1.516, 0.599], [1.801, 3.633, 4.667], [13.708, 10.952, 10.771], [0.122, 6.154, 3.368], [9.874, 3.005, 1.991], [8.754, 4.46, 5.713], [7.719, 13.723, 10.986], [2.434, 7.163, 5.576], [2.402, 1.004, 1.241], [7.447, 3.305, 3.407], [3.106, 13.574, 11.183], [9.889, 0.939, 10.605], [13.164, 12.813, 6.807], [0.004, 3.435, 14.271], [10.716, 5.801, 9.304], [12.425, 7.637, 10.594], [13.757, 13.998, 13.504], [13.056, 12.884, 1.527], [11.863, 11.384, 4.052], [11.118, 1.155, 4.431], [12.182, 7.231, 5.846], [6.698, 11.632, 2.217], [12.251, 1.959, 13.66], [11.143, 4.705, 12.717], [9.991, 7.817, 7.465], [13.704, 5.707, 12.199], [9.834, 13.025, 5.207], [0.778, 8.82, 7.008], [10.345, 13.729, 1.437], [0.284, 10.276, 14.063], [1.108, 12.93, 7.999], [8.4, 3.218, 9.491], [6.085, 1.665, 8.935], [6.728, 5.938, 8.928], [4.406, 2.166, 4.78]]}}, "run_times": ["melt and quench on a learned NEP in LAMMPS, and an anneal on PET-MAD-S 1.6, 6 runs (100 atoms): 1,023 to 1,124 s each on 4 vCPUs (AMD EPYC).", "r²SCAN+rVV10 relaxation in VASP, 6 runs (100 atoms): 2,172 to 3,342 s each on 16 vCPUs (AMD EPYC, Intel Xeon).", "r²SCAN response to a field in VASP, 2 runs (100 atoms): 4,267 to 5,218 s each on 16 vCPUs (AMD EPYC).", "r²SCAN+rVV10 force constants in VASP, 2 runs (100 atoms): 897 to 1,075 s each on 16 vCPUs (AMD EPYC).", "r²SCAN+rVV10 elastic constants in VASP, 6 runs (100 atoms): 1,243 to 3,018 s each on 16 vCPUs (AMD EPYC, Intel Xeon).", "HSE06 levels in VASP, 4 runs (100 atoms): 213 to 295 s each on 16 vCPUs (AMD EPYC).", "r²SCAN optical spectrum in VASP, 4 runs (100 atoms): 801 to 1,121 s each on 16 vCPUs (AMD EPYC, Intel Xeon).", "r²SCAN response to a field in VASP, with no result, 2 runs: 149 to 173 s each on 16 vCPUs (AMD EPYC)."]}